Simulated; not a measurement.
{"formula": "Sc3Zr2Zn", "space_group": "P4/mmm", "property": "Bader charges", "method": {"name": "r²SCAN, with Bader's analysis of the density", "program": "our DFT code", "known_error": "In our tests on over 100 crystals, our DFT code's and VASP's mean charges of an element differed by 0.01 e in the median, and by about 0.3 e at most, in perchlorates, where our DFT code's match a calculation with all the electrons."}, "notes": ["Sites are numbered by element in the order of the structure's list, and are given only where an element's atoms differ by 0.05 e or more.", "A Bader charge is not an oxidation state: in a salt it's usually smaller, and in an alloy it also counts how the atoms share the space.", "Our own script averages the atoms' charges, and gives any maximum of the density on a bond between two like atoms of a non-metal or metalloid to those atoms.", "Electrons between the atoms, as in an electride, count as an atom's unless the density has a maximum there."], "caution": "The crystal's structure or ground state is in some doubt; see the notes after the results.", "values": {"mean_charges_e": {"Sc": 1.17, "Zr": -1.01, "Zn": -1.49}, "charges_of_unlike_sites_e": {"Sc1": 1.02, "Sc2": 1.25}, "mean_basin_volumes_Å3": {"Sc": 14.1, "Zr": 32.0, "Zn": 25.7}}, "structure": {"cell": {"a": 3.227, "c": 12.688}, "sites": [["Sc", "1a", 0, 0, 0], ["Sc", "2g", 0, 0, 0.3583], ["Zr", "2h", 0.5, 0.5, 0.1816], ["Zn", "1d", 0.5, 0.5, 0.5]], "relaxed_in": "r²SCAN", "starting_structure": "a calculated one from the Alexandria database"}, "ground_state": {"method": "r²SCAN", "program": "our DFT code", "energy_above_hull_meV_per_atom": 45, "magnetic_order": "antiferromagnetic"}, "notes_on_the_results": {"notes": ["The remaining notes are on the crystal's structure and ground state.", "Only some starts reach its moments, and DFT often gives such a metal moments that the real one lacks, so this one's may not be real."]}, "run_times": {"this_property": ["Our DFT code, r²SCAN single point with Bader charges (12 atoms, 324 k-points, spin-polarised): 34 s on 16 vCPUs (AMD EPYC)."]}}